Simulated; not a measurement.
{"material": "amorphous Si₆₆Ca₂₁Y₁₃ oxynitride with 29% N", "nominal_atomic_percent": {"Ca": 8.38, "N": 17.43, "O": 42.67, "Si": 26.33, "Y": 5.19}, "how_its_cells_were_made": "The learned potential PET-MAD-S 1.6 cooled 6 melts of about 98 atoms (starting temperature 3600 to 4400 K) at 79 to 96 K/ps, with its pressure corrected to DFT's, to 45% of their starting temperature, and then to 300 K in a few ps. VASP, in r²SCAN+rVV10 without spin, then relaxed each glass's atoms and volume at 0 K. Springs kept the hot anions from pairing. So fast a quench leaves more disorder than a real glass has, and the composition may really crystallise or unmix.", "cell": "Number 1 of 6. One cell's values scatter about the glass's.", "atoms_in_the_cell": {"Ca": 8, "N": 17, "O": 42, "Si": 26, "Y": 5}, "structure": {"method": "A learned potential's quench, last relaxed in r²SCAN+rVV10 by our DFT code.", "cubic_cell_side_angstrom": 11.033, "positions_angstrom": {"Ca": [[6.56, 1.16, 8.09], [9.18, 2.76, 9.98], [5.51, 5.35, 2.15], [3.87, 8.04, 4.92], [0.38, 5.16, 1.53], [4.58, 0.29, 3.17], [1.37, 4.97, 9.16], [7.36, 9.25, 5.82]], "N": [[7.83, 2.82, 6.53], [0.72, 4.3, 5.81], [10.77, 6.0, 3.74], [6.63, 5.24, 6.36], [1.81, 10.25, 9.86], [2.3, 6.42, 4.76], [6.08, 4.3, 0.05], [10.52, 0.96, 10.55], [10.24, 9.34, 10.15], [2.36, 1.29, 2.45], [3.54, 4.09, 5.93], [8.63, 0.24, 5.7], [3.29, 9.73, 7.12], [5.41, 7.8, 6.71], [1.34, 8.14, 8.57], [4.32, 8.91, 9.19], [1.08, 7.75, 0.53]], "O": [[0.87, 8.46, 3.36], [8.62, 10.36, 1.05], [9.24, 5.14, 5.93], [0.19, 10.19, 1.53], [0.09, 2.91, 1.67], [10.26, 5.08, 10.47], [10.61, 1.91, 6.42], [9.94, 1.04, 3.31], [10.81, 3.55, 8.4], [8.63, 9.82, 3.59], [8.42, 4.77, 8.45], [10.64, 6.28, 8.13], [4.43, 2.49, 3.73], [4.83, 2.29, 7.26], [7.16, 8.33, 1.98], [2.88, 10.14, 4.49], [1.88, 3.36, 10.69], [9.74, 8.09, 1.88], [7.0, 1.91, 10.07], [0.25, 7.76, 5.9], [6.0, 10.28, 7.22], [2.11, 3.9, 3.61], [3.58, 3.82, 1.61], [6.01, 1.97, 1.45], [7.28, 1.19, 3.52], [5.84, 9.53, 4.11], [5.03, 7.26, 3.14], [9.8, 3.51, 3.96], [1.97, 2.66, 7.64], [4.97, 9.59, 1.64], [2.99, 1.25, 5.81], [5.41, 6.81, 0.24], [5.65, 6.01, 8.79], [0.95, 10.69, 6.21], [8.54, 2.68, 1.77], [6.72, 3.82, 3.34], [9.7, 8.7, 7.76], [7.55, 9.37, 9.47], [4.31, 2.34, 10.55], [8.99, 1.05, 8.18], [3.69, 5.04, 10.18], [8.67, 7.07, 9.63]], "Si": [[3.43, 3.65, 11.02], [5.31, 5.54, 10.3], [10.04, 10.63, 0.26], [3.35, 2.6, 6.71], [9.93, 2.59, 2.64], [0.48, 3.14, 7.03], [0.88, 8.75, 10.2], [5.92, 2.64, 10.97], [8.07, 4.46, 6.84], [5.82, 6.32, 7.25], [0.05, 7.72, 7.49], [9.5, 5.73, 9.21], [10.38, 4.78, 4.82], [4.9, 9.19, 7.6], [8.93, 8.63, 9.29], [8.98, 1.59, 6.63], [0.8, 7.09, 4.45], [8.54, 9.13, 2.13], [5.7, 8.65, 2.76], [2.73, 9.32, 8.72], [0.3, 8.48, 1.79], [2.25, 4.75, 5.06], [2.55, 10.72, 6.0], [8.6, 0.37, 4.08], [7.1, 2.5, 2.53], [3.07, 2.79, 2.9]], "Y": [[5.82, 8.84, 10.77], [1.51, 1.28, 0.31], [5.73, 3.38, 5.36], [10.89, 11.03, 8.29], [1.02, 10.99, 3.64]]}}, "density": {"method": "The volume that VASP's r²SCAN+rVV10 gave after the learned potential's quench.", "known_error": "It was 4% from the measured density (root mean square) in 45 oxide glasses and dense films.", "g_per_cm3": 2.97}, "thermal_conductivity": {"method": "Calculated by the harmonic theory of Allen and Feldman, in r²SCAN+rVV10 without spin, by our plane-wave PAW DFT code. That relaxed the cell's atoms again at its volume, to 0.003 eV/Å, and found its force constants by perturbation theory, at 500 eV and Γ. They were interpolated to 4×4×4 wavevectors, with the long-ranged forces of the Born charges. A mode's diffusivity sums its couplings to the others by the heat flux, and we gave that sum's delta function a Gaussian's standard deviation of 1.4 meV, which is four spacings of the lower half of the modes. The modes have Bose–Einstein statistics, and the structure is frozen at every temperature. Anharmonicity, the long free paths of sound waves, any electrons' heat and a film's interfaces are left out.", "known_error": "It usually reads low, and it failed its check on films. For about 55 bulk oxide glasses at room temperature, it gave a median 0.8 of the measured value, and 0.65 to 1.1 for eight in ten. About a quarter of those were measured as diffusivities, which we multiplied by our own heat capacities. For 19 oxide and nitride films the median was 0.8 too, but that range was 0.5 to 1.6, and it predicted the changes between one laboratory's films no better than assuming none. In–Zn and In–Ga–Zn oxides read 0.45 to 0.75, and no oxide of Hf or Zr could be checked. Other temperatures are nearly unchecked, and the cold values can be much lower still, as Si₃N₄'s was at 100 K.", "at_300_k_w_per_m_k": 0.766, "along_x_y_and_z_at_300_k_w_per_m_k": [0.78, 0.72, 0.798], "by_temperature_w_per_m_k": {"100 K": 0.395, "150 K": 0.541, "200 K": 0.641, "250 K": 0.713, "300 K": 0.766, "400 K": 0.838, "500 K": 0.883, "600 K": 0.911}}, "dielectric_response": {"method": "Perturbation theory in r²SCAN+rVV10 by our DFT code, on a shifted 2×2×2 mesh, with the ions' part from the harmonic modes at Γ. One soft mode can dominate that part in a cell.", "known_error": "These weren't themselves checked against measurements. In 356 oxide cells both constants were a median 2% above those of a method in VASP, whose static constant erred by about 25% against measured oxides. That one was 1.6 to 1.8 times too high for five of nine films with much La or Zr, and only 0.4 to 0.6 of the four highest measured constants, those of Nb₂O₅, SrTa₂O₆, LaLuO₃ and a bismuth borate.", "electronic_dielectric_constant": 3.04, "static_dielectric_constant": 10.6, "mean_born_charges_e": {"Ca": 2.41, "N": -2.22, "O": -1.87, "Si": 3.05, "Y": 3.55}}, "run_times": ["r²SCAN+rVV10 relaxation, perturbation theory with a field and Allen–Feldman sums in our DFT code (98 atoms): 424 s on 16 vCPUs (AMD EPYC)."]}